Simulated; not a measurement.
{"formula": "Ag3SeS", "space_group": "C2/m", "property": "Bader charges", "method": {"name": "r²SCAN, with Bader's analysis of the density", "program": "our DFT code", "known_error": "In our tests on over 100 crystals, our DFT code's and VASP's mean charges of an element differed by 0.01 e in the median, and by about 0.3 e at most, in perchlorates, where our DFT code's match a calculation with all the electrons."}, "notes": ["Sites are numbered by element in the order of the structure's list, and are given only where an element's atoms differ by 0.05 e or more.", "A Bader charge is not an oxidation state: in a salt it's usually smaller, and in an alloy it also counts how the atoms share the space.", "Our own script averages the atoms' charges, and gives any maximum of the density on a bond between two like atoms of a non-metal or metalloid to those atoms.", "Electrons between the atoms, as in an electride, count as an atom's unless the density has a maximum there."], "structure": {"cell": {"a": 16.291, "b": 3.611, "c": 7.412, "beta": 93.54}, "sites": [["Ag", "4i", 0.0407, 0, 0.2433], ["Ag", "4i", 0.1413, 0, 0.583], ["Ag", "4i", 0.3532, 0, 0.9553], ["Se", "4i", 0.204, 0, 0.2702], ["S", "4i", 0.4321, 0, 0.2432]], "relaxed_in": "r²SCAN", "starting_structure": "a calculated one from the Alexandria database"}, "values": {"mean_charges_e": {"Ag": 0.37, "Se": -0.45, "S": -0.67}, "charges_of_unlike_sites_e": {"Ag1": 0.37, "Ag2": 0.41, "Ag3": 0.34}, "mean_basin_volumes_Å3": {"Ag": 20.4, "Se": 25.4, "S": 22.2}}, "ground_state": {"method": "r²SCAN", "program": "our DFT code", "energy_above_hull_meV_per_atom": 90, "magnetic_order": "none"}, "run_times": {"this_property": ["Our DFT code, r²SCAN single point with Bader charges (10 atoms, 450 k-points): 19 s on 16 vCPUs (Intel Xeon)."]}}